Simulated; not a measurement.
{"formula": "Au3NbTe4", "space_group": "P-43m", "property": "point defect", "of": {"defect": "interstitial H"}, "method": {"name": "HSE06 supercell at one k-point, with the atoms held where r²SCAN+rVV10 left them after a search in PBEsol, and corrected for its size", "program": "VASP 6.6.1, with our DFT code for the band gap and the permittivities, and pydefect 0.10.1 for the correction", "known_error": "Hydrogen's levels were 0.09 eV from measured ones on average in eight semiconductors."}, "notes": ["Charges from +1 to −1 were calculated, in a supercell of 48 atoms whose images lie 10.8 Å apart. There, at one mean-value k-point, away from Γ, VASP relaxed eleven defect structures with PBEsol, and then, with r²SCAN+rVV10, the best at each charge that the defect held. A relaxation stops, often at its first step in the second functional, once it is predicted to gain under 4 meV more in the first or 8 meV in the second, and that gain is counted. One that runs out of steps may have up to 50 meV left. The size correction (after Kumagai and Oba) uses a static permittivity of 11.1.", "Only its likeliest places were calculated, so a lower one may have been missed. Only the nearest neighbours are listed, so longer bonds may be left out.", "The remaining notes are on the crystal's structure and ground state.", "Without spin–orbit coupling, a narrow gap in r²SCAN+rVV10 of a compound of Sb, Te, Hg or Tl can be too wide as well as too narrow."], "values": {"host_band_gap_eV": 1.57, "stable_charges": [1, -1], "transition_levels": [{"charges": "+1/-1", "above_valence_band_eV": 0.38, "below_conduction_band_eV": 1.2}]}, "structure": {"cell": {"a": 6.209}, "sites": [["Au", "3c", 0, 0.5, 0.5], ["Nb", "1b", 0.5, 0.5, 0.5], ["Te", "4e", 0.2462, 0.2462, 0.2462]], "relaxed_in": "r²SCAN+rVV10", "starting_structure": "a calculated one from the Alexandria database"}, "ground_state": {"method": "r²SCAN+rVV10", "program": "our DFT code", "energy_above_hull_meV_per_atom": 1, "magnetic_order": "none"}, "notes_on_the_results": {"notes": ["VASP then ran HSE06 on three of the defect's structures and on the perfect cell, with the atoms held. Those are the states that were stable in r²SCAN or might become so, and the hybrid hasn't tested any other charge. The valence-band top is the perfect cell's highest level, moved by r²SCAN's step from its k-point to the true top, and the gap of 1.6 eV is HSE06's by our DFT code. These values leave out spin–orbit coupling, which narrows the ground state's gap by 0.09 eV.", "As the Fermi level rises through the gap, the defect's charge goes from +1 to −1. (+1/−1) lies 0.38 eV above the valence-band top and 1.20 eV below the conduction-band bottom. It takes more than one electron at once (negative U), and there the charge 0 lies 0.13 eV higher.", "Counting from the valence-band top, the study from r²SCAN+rVV10's energies, in the same gap, has (+1/−1) at 0.36 eV.", "At a charge of +1, it has 1 Au at 1.63 Å. At a charge of −1, it has 1 Nb at 1.75 Å."]}, "run_times": {"this_property": ["Our DFT code, r²SCAN single point, 2 runs (8 atoms): 8 s (54 k-points) and 11 s (256 k-points) on 4 vCPUs (AMD EPYC).", "Our DFT code, r²SCAN single point with band energies, 2 runs (8 atoms, 54 k-points): 11 s (bands at 14 k-points) and 13 s (bands at 19 k-points) on 4 vCPUs (AMD EPYC).", "Our DFT code, HSE06 single point with band energies (8 atoms, 54 k-points, bands at 4 k-points): 65 s on 16 vCPUs (AMD EPYC).", "Our DFT code, r²SCAN single point with band energies (8 atoms, 5×5×5 k-mesh, bands at 4 k-points): 12 s on 4 vCPUs (AMD EPYC).", "Our DFT code, r²SCAN DFPT Γ-point phonons, permittivity and Born charges with their ground state (8 atoms, 5×5×5 k-mesh, further k-points of its own for the field's response): 48 s on 16 vCPUs (AMD EPYC).", "pydefect, finite-size charge corrections, 14 runs: 2 to 3 s each on 4 vCPUs (AMD EPYC), summing to 37 s.", "Its runs, timed or not, include those on the perfect crystal, and the semilocal search for the defect's structures."]}}